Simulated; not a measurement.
{"formula": "BaIn4Te7", "space_group": "Pmn2_1", "property": "Bader charges", "method": {"name": "r²SCAN+rVV10, with Bader's analysis of the density", "program": "our DFT code", "known_error": "In our tests on over 100 crystals, our DFT code's and VASP's mean charges of an element differed by 0.01 e in the median, and by about 0.3 e at most, in perchlorates, where our DFT code's match a calculation with all the electrons."}, "notes": ["Sites are numbered by element in the order of the structure's list, and are given only where an element's atoms differ by 0.05 e or more.", "A Bader charge is not an oxidation state: in a salt it's usually smaller, and in an alloy it also counts how the atoms share the space.", "Our own script averages the atoms' charges, and gives any maximum of the density on a bond between two like atoms of a non-metal or metalloid to those atoms.", "The values leave out spin–orbit coupling.", "The remaining notes are on the crystal's structure and ground state.", "Without spin–orbit coupling, a narrow gap in r²SCAN+rVV10 of a compound of Sb, Te, Hg or Tl can be too wide as well as too narrow.", "With spin–orbit coupling a gap in r²SCAN+rVV10 is usually too narrow, so it needn't be nearer the real one than the gap without."], "caution": "The crystal's structure or ground state is in some doubt; see the notes after the results.", "values": {"mean_charges_e": {"Ba": 1.51, "In": 0.8, "Te": -0.67}, "charges_of_unlike_sites_e": {"Te1": -0.7, "Te2": -0.69, "Te3": -0.66, "Te4": -0.64}, "mean_basin_volumes_Å3": {"Ba": 34.3, "In": 23.6, "Te": 45.3}}, "structure": {"cell": {"a": 17.36, "b": 7.34, "c": 6.999}, "sites": [["Ba", "2a", 0, 0.1164, 0], ["In", "4b", 0.1216, 0.6575, 0.3063], ["In", "4b", 0.25, 0.8256, 0.8152], ["Te", "2a", 0, 0.8678, 0.447], ["Te", "4b", 0.1064, 0.6917, 0.9112], ["Te", "4b", 0.1067, 0.2989, 0.4261], ["Te", "4b", 0.2322, 0.1991, 0.9113]], "relaxed_in": "r²SCAN+rVV10", "starting_structure": "a calculated one from the Alexandria database"}, "ground_state": {"method": "r²SCAN+rVV10", "program": "our DFT code", "energy_above_hull_meV_per_atom": 45, "magnetic_order": "none"}, "notes_on_the_results": {"notes": ["The remaining notes are on the crystal's structure and ground state.", "The ground state's band edges weren't searched for again with spin–orbit coupling, so its gap with that may be too wide."]}, "run_times": {"this_property": ["Our DFT code, r²SCAN+rVV10 single point with Bader charges (24 atoms, 48 k-points): 42 s on 16 vCPUs (AMD EPYC)."]}}